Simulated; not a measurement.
{"formula": "K4GeBr6", "space_group": "P4/mnc", "property": "Bader charges", "method": {"name": "r²SCAN+rVV10, with Bader's analysis of the density", "program": "our DFT code", "known_error": "In our tests on over 100 crystals, our DFT code's and VASP's mean charges of an element differed by 0.01 e in the median, and by about 0.3 e at most, in perchlorates, where our DFT code's match a calculation with all the electrons."}, "notes": ["A Bader charge is not an oxidation state: in a salt it's usually smaller, and in an alloy it also counts how the atoms share the space.", "Our own script averages the atoms' charges, and gives any maximum of the density on a bond between two like atoms of a non-metal or metalloid to those atoms.", "The remaining notes are on the crystal's structure and ground state.", "The gap of a halide in r²SCAN+rVV10 is typically 25 to 35% too narrow, by our tests."], "values": {"mean_charges_e": {"K": 0.85, "Ge": 0.95, "Br": -0.72}, "mean_basin_volumes_Å3": {"K": 21.8, "Ge": 17.8, "Br": 40.4}}, "structure": {"cell": {"a": 8.699, "c": 9.18}, "sites": [["K", "8g", 0.1614, 0.6614, 0.25], ["Ge", "2a", 0, 0, 0], ["Br", "4e", 0, 0, 0.3002], ["Br", "8h", 0.1115, 0.3111, 0]], "relaxed_in": "r²SCAN+rVV10", "starting_structure": "a calculated one from the Alexandria database"}, "ground_state": {"method": "r²SCAN+rVV10", "program": "our DFT code", "energy_above_hull_meV_per_atom": 24, "magnetic_order": "none"}, "run_times": {"this_property": ["Our DFT code, r²SCAN+rVV10 single point with Bader charges (22 atoms, 54 k-points): 50 s on 4 vCPUs (Intel Xeon)."]}}